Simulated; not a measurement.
{"formula": "EuBO3", "space_group": "P-1", "property": "electric field gradients and quadrupole couplings", "method": {"name": "r²SCAN", "program": "dft", "known_error": "In our tests on 74 crystals, none a known magnet or with a U, 83 quadrupole couplings lay typically 10% from the measured ones, but small ones can be far off, and in four salts with nearly degenerate d orbitals Fe's Mössbauer splittings were mostly 1.6 to 3 times too large."}, "notes": ["The gradients are for atoms at rest. Vzz is the tensor's principal value of largest size. A coupling is the size of eQVzz/h, for the isotope's tabulated quadrupole moment Q (Stone, IAEA, INDC(NDS)-0833, 2021). A site's number counts its element's sites in the structure's order.", "Spin–orbit coupling is left out, which can move the gradients at and beside Eu. In our tests it moved some heavy elements' by next to nothing, and Bi's in Bi₂Se₃ by over half.", "The gradients are those of the magnetic state, whose order, uneven filling of the orbitals or slight distortion can give a site a gradient or an asymmetry that the structure's symmetry forbids. Where it makes a site's atoms differ, the largest is given. An NQR line leaves out the hyperfine field of that order, which would split it.", "The remaining notes are on the crystal's structure and ground state.", "A real form can lie above another if it is made at high pressure or temperature. DFT can also misrank two forms, as r²SCAN puts rutile above anatase, and hcp Co above bcc.", "r²SCAN puts Eu's filled 4f levels too high, which narrows the gap of a compound of divalent Eu or closes it, and its volume can be 5% too small. It also binds trivalent Eu too weakly, by about 0.6 eV for each Eu atom beyond its usual error, in our test against measurement.", "Beside the open 4f shell of trivalent Ce, Eu or Yb, the gap in r²SCAN usually opens at the 4f levels, and was 4 to 8 times too narrow in our tests on five oxides.", "r²SCAN can choose the wrong magnetic order, or give one to a crystal that really has none."], "caution": "Some of these results are doubtful; see the notes after them.", "structure": {"cell": {"a": 6.257, "b": 6.471, "c": 6.483, "alpha": 92.96, "beta": 106.98, "gamma": 107.3}, "sites": [["Eu", "2i", 0.0462, 0.3363, 0.2664], ["Eu", "2i", 0.4427, 0.2223, 0.8142], ["B", "2i", 0.0198, 0.7797, 0.2405], ["B", "2i", 0.4882, 0.266, 0.2769], ["O", "2i", 0.0365, 0.0338, 0.7752], ["O", "2i", 0.0892, 0.369, 0.6441], ["O", "2i", 0.1493, 0.7124, 0.1286], ["O", "2i", 0.3774, 0.3829, 0.1311], ["O", "2i", 0.3786, 0.8378, 0.7975], ["O", "2i", 0.4465, 0.2537, 0.469]], "relaxed_in": "r²SCAN", "starting_structure": "a measured one from the Crystallography Open Database"}, "values": {"sites": {"Eu1": {"Vzz_1e21_V_per_m2": null}, "Eu2": {"Vzz_1e21_V_per_m2": null}, "B1": {"Vzz_1e21_V_per_m2": 2.69, "asymmetry": 0.15, "Vzz_axis": "at 87° to its shortest bond (to O)", "isotope": "11B", "quadrupole_coupling_size_MHz": 2.64, "highest_NQR_line_MHz": 1.32}, "B2": {"Vzz_1e21_V_per_m2": 2.68, "asymmetry": 0.22, "Vzz_axis": "at 89° to its shortest bond (to O)", "isotope": "11B", "quadrupole_coupling_size_MHz": 2.63, "highest_NQR_line_MHz": 1.32}, "O1": {"Vzz_1e21_V_per_m2": 4.24, "asymmetry": 0.92, "isotope": "17O", "quadrupole_coupling_size_MHz": 2.63, "highest_NQR_line_MHz": 0.704}, "O2": {"Vzz_1e21_V_per_m2": 3.96, "asymmetry": 0.9, "isotope": "17O", "quadrupole_coupling_size_MHz": 2.45, "highest_NQR_line_MHz": 0.659}, "O3": {"Vzz_1e21_V_per_m2": 4.67, "asymmetry": 0.88, "isotope": "17O", "quadrupole_coupling_size_MHz": 2.89, "highest_NQR_line_MHz": 0.78}, "O4": {"Vzz_1e21_V_per_m2": 4.0, "asymmetry": 0.85, "isotope": "17O", "quadrupole_coupling_size_MHz": 2.48, "highest_NQR_line_MHz": 0.671}, "O5": {"Vzz_1e21_V_per_m2": -4.38, "asymmetry": 0.99, "isotope": "17O", "quadrupole_coupling_size_MHz": 2.71, "highest_NQR_line_MHz": 0.719}, "O6": {"Vzz_1e21_V_per_m2": -4.4, "asymmetry": 0.85, "isotope": "17O", "quadrupole_coupling_size_MHz": 2.72, "highest_NQR_line_MHz": 0.738}}}, "ground_state": {"method": "r²SCAN", "program": "dft", "energy_above_hull_meV_per_atom": 35, "magnetic_order": "ferromagnetic"}, "notes_on_the_results": {"notes": ["In 10²¹ V/m², Vzz comes out as +7.8 (asymmetry 0.85) at Eu1 and −10.2 (asymmetry 0.10) at Eu2. That isn't given as a value, since the f shell isn't half full, and this calculation can't be relied on for which of its orbitals are filled.", "By Löwdin's projections, B1's p orbital along the axis of Vzz holds 0.52 electrons, and the two across it 0.64 each on average; B2's p orbital along the axis of Vzz holds 0.53 electrons, and the two across it 0.65 each on average. These counts move charge from anions to cations, so they compare only between sites with like neighbours, and to about 0.03 electron. In our tests an imbalance of under 0.2 electron followed the gradient poorly.", "Where the asymmetry is near 1, Vzz's sign and axis say little.", "The remaining notes are on the crystal's structure and ground state.", "The crystal lies 35 meV per atom above another structure of this formula, one built by analogy with a form of GdBO₃, in space group C2/c.", "Its Eu has a moment of about 6 μB, which marks it as trivalent, or nearly so. The real trivalent ion has no moment in its ground state, since its orbital moment, which is left out here, cancels its spin. r²SCAN also puts its one empty majority-spin 4f level at or just above the Fermi level, which closes any real gap or makes it far too narrow."]}, "run_times": {"this_property": ["r²SCAN single point with electric field gradients (20 atoms, 180 k-points, spin-polarised): 2.1 min on 16 vCPUs (AMD EPYC).", "r²SCAN single point (20 atoms, 180 k-points, spin-polarised): 2.5 min on 16 vCPUs (AMD EPYC).", "Together these used 74 vCPU-minutes."]}}